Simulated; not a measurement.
{"formula": "Cs3RbZn2F9", "space_group": "P-3m1", "property": "magnetic ground state among collinear orders", "method": {"name": "r²SCAN", "program": "dft", "known_error": "On oxides and halides that come out as metals without a U in our tests, it told rightly whether a magnet has a net moment or is an antiferromagnet in 25 of 44, and gave moments to 32 of 38 that have no magnetic order. Its competing phases and elements may have used any of our builds. Put on one zero, their energies agreed within 0.13 meV per atom in nine of ten, but about one magnetic run in fifty ended in another state."}, "notes": ["The moments are spins alone, and a site's is that within a sphere whose radius is about 0.4 of its atom's shortest bond.", "A label such as F1 counts that element's sites, in the structure's order.", "Without a U, r²SCAN can turn an insulating oxide or halide with moments into a metal.", "r²SCAN can give a metal moments that are too large, or that the real one lacks, and can choose the wrong order."], "caution": "Some of these results are doubtful; see the notes after them.", "values": {"magnetic_order": "ferromagnetic", "kind_of_order_is_decided_in_this_method": false, "net_moment_μB_per_formula_unit": 1.0, "magnetisation_T": 0.044, "site_moments_μB": {"Zn": 0.15, "F1": 0.08, "F2": 0.08}, "spin_polarisation_at_fermi_level_percent": -100, "whole_band_gap_of_the_insulating_spin_eV": 6.12, "list_of_orders": [{"order": "parallel spins", "energy_meV_per_magnetic_atom": 0}, {"order": "no moments", "energy_meV_per_magnetic_atom": 40}]}, "structure": {"cell": {"a": 6.213, "c": 7.902}, "sites": [["Cs", "1a", 0, 0, 0], ["Cs", "2d", "1/3", "2/3", 0.3331], ["Rb", "1b", 0, 0, 0.5], ["Zn", "2d", "1/3", "2/3", 0.8577], ["F", "3e", 0.5, 0, 0], ["F", "6i", 0.187, 0.813, 0.7151]], "relaxed_in": "r²SCAN", "starting_structure": "a calculated one from the Alexandria database"}, "ground_state": {"method": "r²SCAN", "program": "dft", "energy_above_hull_meV_per_atom": 27}, "notes_on_the_results": {"notes": ["By their coarse meshes of k-points, the list's energies can be several meV off.", "The polarisation is averaged over about 0.1 eV, and is negative since it favours the minority spin.", "The magnetic order is undecided, since a rougher run with opposed spins, which are slight within the atomic spheres, ended near or below parallel spins and wasn't followed up. The values are for the lowest of the other states. The pairs that F bridges at over 140° are Zn–F–Zn at 4.23 Å (180°).", "No state is clearly lower than this one, of those found from seven collinear starts. The list's distances and energies, per Zn, are from rougher runs with fewer k-points, on the structure relaxed from parallel spins. With the full k-points, and relaxed only where that promised a gain, the best other state lies 40 meV per Zn higher. One rougher run, whose opposed spins are slight within the atomic spheres, ended 4.0 meV per Zn above parallel spins, and isn't counted among the other states. So parallel spins may lead by less or not at all.", "The ground state's Fermi level lies about 0.2 eV below a gap of about 5.7 eV, with 1 hole between them for every 15 atoms. It is a half-metal, with its gap in the majority spin."]}}